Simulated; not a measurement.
{"about": "The threshold displacement energy is the least kinetic energy that one atom of a crystal has to be given for a defect to be left behind. It decides which ions and electrons damage the crystal in plasma etching, ion implantation and electron microscopy, and it depends strongly on the direction of the kick.", "case": "Ga, bonded to 4 N, in GaN (wurtzite structure), kicked in one direction (random direction 3, along [−0.73 1 −0.27 −0.28], 43° from pointing at a bonded neighbour)", "series": ["Displacing Ga, bonded to 4 N, in GaN (wurtzite structure), as the kick's direction (indexed in hexagonal axes) changes", "Displacing an atom A, bonded to 4 X, in crystals AX of the wurtzite structure, with the kick's direction fixed (random direction 3, along [−0.73 1 −0.27 −0.28], 43° from pointing at a bonded neighbour), as the crystal changes"], "method": "Born–Oppenheimer molecular dynamics in r²SCAN, in VASP (plane waves to 400 eV, the PAW files Ga_d_GW, N_GW_new, the Γ point alone, no spin, and Gaussian smearing of 0.1 eV), in a cell of 192 atoms at the lattice constants of r²SCAN. One atom of the relaxed crystal is given the kick, and our own velocity Verlet integrator moves the atoms on VASP's forces. Friction on the half of the atoms that lie farthest from the kick stands in for the rest of the crystal. A trajectory ends once every atom is back on a site of its own element, though not necessarily its first one, or once the damage has stopped changing. What is left is then relaxed, and counts as damage if an atom is still out of place and the cell lies over 0.5 eV above the perfect one. The kick is raised in strides of 20%, or more while no atom gets far, and the first stride that leaves damage is halved. Where an atom first went over 1.8 bonds and came back, at under two thirds of the threshold, the kicks 9.5% on either side are tried too.", "limits": "The nuclei are classical and start at rest, with no thermal or zero-point motion, which would blur the threshold. The electrons stay in their lowest state without spin, so excited states and doping play no part. The cell as a whole is neutral, though a vacancy and an interstitial in it can take opposite charges. Damage counts as lasting if it's still there at the end, however small the barrier to its healing, so much of it may not survive at room temperature. A stronger kick doesn't always leave more damage, and a narrow window of damage can be missed between the kicks that were tried, or below them.", "tests_of_the_method": "The cell's size, the friction and the rules for ending a trajectory were tested without DFT, on 180 thresholds in eight classical models of Si, diamond, SiC, GaN, CdTe, quartz and MgO, against longer runs in cells of about 4,000 atoms with no friction, and with the damage relaxed in both. Of the thresholds for any damage, 60% were the same and 86% within 20%, but 8% differed by over a factor of 1.5, and those for a vacancy and an interstitial did about as well. In the same models a search in steps of 9.5% found a lower window of damage in a tenth of the cases, a median 30% lower. The PAW files' errors at short range are from two free atoms' energy in r²SCAN, in VASP at 400 eV, less that with all electrons, in PySCF. Of 24 relaxed vacancy–interstitial pairs that were drawn at random (in Al2O3, AlN, GaAs, Ge, MgO, Si3N4, SiC, SiGe, SiO2), and run for 0.5 ps at about 250 K, 24 lasted. ", "lab_check": "In tetrahedral semiconductors this method passed its check against measurements. It sets r²SCAN's least threshold for a vacancy and an interstitial, over 10 to 16 directions, against one study's least threshold for each atom, as measured by irradiation with electrons: Si in Si, 10.4 against 12.9 eV (−19%, Loferski and Rappaport, Phys. Rev. 111, 432 (1958)); Ge in Ge, 9.52 against 14.5 eV (−34%, Loferski and Rappaport, Phys. Rev. 111, 432 (1958)); C in diamond, 31.1 against 35 eV (−11%, Phys. Rev. B 14, 3690 (1976)); C in SiC (3C), 18 against 21 eV (−14%, Limoge, C. R. Physique 9, 370 (2008)); As in GaAs, 10.4 against 10 eV (+4%, Barry et al., IEEE Trans. Nucl. Sci. 37, 1726 (1990)); P in InP, 10.4 against 8 eV (+30%, Massarani and Bourgoin, Phys. Rev. B 34, 2470 (1986)); Ga in GaN, 23.7 against 19 eV (+25%, IEEE Trans. Nucl. Sci. (2002)). The median error is 19%, against a pass mark of 25%. Of the 13 pairs whose measured values differ by a factor of 1.5 or more, 11 are in the right order, against a mark of 80%, and the error in their log ratios is 32% of those ratios' size, against a mark of 50%. Our rule for an empty site was changed after InP's first results had been seen. That is 7 of the 14 atoms that were planned, and the rest were left out for their cost and their little use in chips. Indium in InP wasn't among them, as its two measurements disagree (3 to 4 eV, and 6.7), but our 10.4 eV is at least 55% over both, and with 6.7 the pairs' order would just miss its mark. Our damage may be among any element and has to last only a picosecond or less, whereas a measurement is put down to one element, and sees only defects that last far longer.", "crystal_in_r²SCAN": {"name": "GaN (wurtzite structure)", "axes_in_which_directions_are_indexed_Å": {"a": [3.188, 0.0, 0.0], "b": [-1.594, 2.761, 0.0], "c": [0.0, 0.0, 5.192]}, "volume_per_atom_Å³": 11.42, "masses_Da": {"Ga": 69.72, "N": 14.01}, "shortest_distance_between_the_supercell's_images_Å": 14.1, "the_struck_atom's_bonds_Å": {"N": [1.95, 1.95, 1.95, 1.96]}, "the_struck_atom's_Bader_charge": 1.6, "mean_Bader_charges": {"Ga": 1.6, "N": -1.6}}, "direction": {"name": "random direction 3, along [−0.73 1 −0.27 −0.28], 43° from pointing at a bonded neighbour", "unit_vector": [-0.68, 0.677, -0.28], "atoms_near_its_line": [{"element": "N", "ahead_Å": 0.64, "aside_Å": 1.84}, {"element": "N", "ahead_Å": 1.43, "aside_Å": 1.33}, {"element": "Ga", "ahead_Å": 2.96, "aside_Å": 1.2}, {"element": "N", "ahead_Å": 3.6, "aside_Å": 1.02}, {"element": "Ga", "ahead_Å": 4.14, "aside_Å": 1.77}]}, "threshold_displacement_energy_in_r²SCAN": {"for_any_lasting_damage": {"eV": 59.0, "between_eV": [56.3, 61.6]}, "for_a_vacancy_and_an_interstitial": {"eV": 59.0, "between_eV": [56.3, 61.6]}, "about": "Each is the middle of the two kicks that it lies between. The second needs an empty site: one that is left over when as many sites as possible are each given an atom of their own, within 0.8 of their shortest bond, or 0.65 for an atom of another element that has a nearer site. The second is usually sought up to three times the first, or 153 eV. The first also counts switched bonds and swapped atoms, if they cost over 0.5 eV. Either counts damage among any of the crystal's elements, and not only the struck one."}, "kicks_tried_in_r²SCAN": [{"kick_eV": 11.9, "outcome": "no damage: the crystal healed", "farthest_move_of_the_struck_atom_Å": 1.81, "most_kinetic_energy_of_another_atom_eV": 1.6, "fs": 202, "steps": 63, "drift_in_energy_as_percent_of_the_kick": 0.8}, {"kick_eV": 14.3, "outcome": "no damage: the crystal healed", "farthest_move_of_the_struck_atom_Å": 2.03, "most_kinetic_energy_of_another_atom_eV": 2.1, "fs": 223, "steps": 69, "drift_in_energy_as_percent_of_the_kick": 0.8}, {"kick_eV": 17.2, "outcome": "no damage: the crystal healed", "farthest_move_of_the_struck_atom_Å": 2.26, "most_kinetic_energy_of_another_atom_eV": 2.6, "fs": 236, "steps": 76, "drift_in_energy_as_percent_of_the_kick": 0.7}, {"kick_eV": 20.6, "outcome": "no damage: the crystal healed", "farthest_move_of_the_struck_atom_Å": 2.47, "most_kinetic_energy_of_another_atom_eV": 3.2, "fs": 242, "steps": 86, "drift_in_energy_as_percent_of_the_kick": 0.5}, {"kick_eV": 24.8, "outcome": "no damage: the crystal healed", "farthest_move_of_the_struck_atom_Å": 2.68, "most_kinetic_energy_of_another_atom_eV": 3.9, "fs": 239, "steps": 92, "drift_in_energy_as_percent_of_the_kick": 0.5}, {"kick_eV": 29.7, "outcome": "no damage: the crystal healed", "farthest_move_of_the_struck_atom_Å": 2.87, "most_kinetic_energy_of_another_atom_eV": 4.7, "fs": 241, "steps": 102, "drift_in_energy_as_percent_of_the_kick": 0.4}, {"kick_eV": 35.7, "outcome": "no damage: the crystal healed", "farthest_move_of_the_struck_atom_Å": 3.06, "most_kinetic_energy_of_another_atom_eV": 5.5, "fs": 249, "steps": 115, "drift_in_energy_as_percent_of_the_kick": 0.4}, {"kick_eV": 42.8, "outcome": "no damage: the crystal healed", "farthest_move_of_the_struck_atom_Å": 3.25, "most_kinetic_energy_of_another_atom_eV": 6.4, "fs": 252, "steps": 119, "drift_in_energy_as_percent_of_the_kick": 0.2}, {"kick_eV": 51.4, "outcome": "no damage: the crystal healed, after 3 Ga atoms had changed places", "farthest_move_of_the_struck_atom_Å": 3.57, "most_kinetic_energy_of_another_atom_eV": 9.1, "fs": 779, "steps": 295, "drift_in_energy_as_percent_of_the_kick": -0.2}, {"kick_eV": 56.3, "outcome": "no damage: the crystal healed, after 2 Ga atoms had changed places", "farthest_move_of_the_struck_atom_Å": 3.97, "most_kinetic_energy_of_another_atom_eV": 10.9, "fs": 364, "steps": 165, "drift_in_energy_as_percent_of_the_kick": -0.3}, {"kick_eV": 61.6, "outcome": "counted as a vacancy and an interstitial: a chain of replacements ran 15.2 Å, right across the periodic cell, and its last atom filled the image of its own vacancy, which in a large crystal wouldn't be there", "farthest_move_of_the_struck_atom_Å": 4.86, "most_kinetic_energy_of_another_atom_eV": 12.6, "fs": 422, "steps": 204, "drift_in_energy_as_percent_of_the_kick": 0.0}], "course_of_the_weakest_damaging_kick_in_r²SCAN": {"kick_eV": 61.6, "columns": ["fs", "the struck atom's distance from its site, Å", "its kinetic energy, eV", "the cell's potential energy, eV"], "rows": [[5.17, 0.67, 57.52, 3.86], [7.8, 0.99, 53.56, 6.71], [11.43, 1.42, 48.84, 9.3], [17.21, 2.06, 38.6, 17.97], [25.97, 2.8, 19.06, 20.8], [38.97, 3.49, 4.57, 28.02], [58.05, 3.87, 1.31, 37.07], [85.77, 4.18, 0.8, 42.35]], "highest_potential_energy": {"eV": 47.34, "as_percent_of_the_kick": 77, "fs": 128.7, "the_struck_atom's_distance_from_its_site_Å": 4.23}, "most_kinetic_energy_of_another_atom": {"element": "Ga", "eV": 12.62, "fs": 48.6}, "closest_approaches_Å": {"Ga–Ga": 1.65, "Ga–N": 1.35, "N–N": 1.23}, "error_of_the_PAW_files_for_two_free_atoms_that_close_as_percent_of_the_kick": {"Ga–Ga": 0.8, "Ga–N": 0.5, "N–N": 0.1}}, "what_it_leaves_in_r²SCAN": {"kick_eV": 61.6, "outcome": "counted as a vacancy and an interstitial: a chain of replacements ran 15.2 Å, right across the periodic cell, and its last atom filled the image of its own vacancy, which in a large crystal wouldn't be there"}, "energies_by_method": {"about": "Single points in VASP, without spin, on the r²SCAN structures from the kick of 61.6 eV, each less the perfect cell's energy in the same method. They show how far the methods agree on the energies behind the threshold, and aren't thresholds themselves.", "potential_energy_of_its_highest_frame": {"r²SCAN": {"eV": 47.34}, "PBEsol": {"eV": 43.85, "percent_over_r²SCAN": -7.4}, "RPBE": {"eV": 44.99, "percent_over_r²SCAN": -5.0}, "HSE06": {"eV": 47.71, "percent_over_r²SCAN": 0.8}, "with_other_settings": {"r²SCAN on four k-points": {"eV": 47.42, "percent_over_r²SCAN": 0.2}}, "the_methods_agree_on_its_sign": true}}, "projectiles_from_r²SCAN's_threshold_for_any_damage": {"about": "The least energy with which each could hand a free atom of this element 59.0 eV, in one head-on collision. These aren't a real ion's thresholds: it loses energy on its way in and pushes on several atoms at once, but in a compound can hand on more by way of another element's atom.", "ions_eV": {"H": 1050.0, "He": 287.0, "B": 127.0, "F": 87.7, "Ar": 63.7, "As": 59.1, "Xe": 65.1}, "electron_keV": 964.0}, "doubts": ["Some of these results are doubtful; see the notes after them."], "structures": {"about": "Lengths are in Å, positions are Cartesian, and atoms are counted from 0.", "primitive_cell": {"symbols": ["Ga", "Ga", "N", "N"], "cell": [[3.1878, 0.0, 0.0], [-1.5939, 2.7608, 0.0], [0.0, 0.0, 5.1916]], "positions": [[0.0, 1.8405, 0.0001], [1.5939, 0.9203, 2.5959], [0.0, 1.8405, 1.956], [1.5939, 0.9203, 4.5518]]}, "struck_atom_of_the_primitive_cell": 0, "supercell_in_primitive_vectors": [[3, 3, -2], [-3, -3, -2], [1, 5, 0]], "struck_atom_of_the_supercell": {"number": 0, "starts_at": [-3.187, -3.683, -10.383]}}, "notes_on_the_results": {"doubts": ["At 61.6 eV the damage is inferred and wasn't seen, since its chain of replacements ran right across the periodic cell into the image of its own vacancy."]}, "run_times": ["r²SCAN relaxation of the crystal's own cell in VASP (4 atoms): 282 s on 16 vCPUs (AMD EPYC).", "r²SCAN relaxation in VASP (192 atoms): 1,568 s on 32 vCPUs (AMD EPYC).", "a leg of a r²SCAN trajectory in VASP, 28 runs (192 atoms): 569 to 7,511 s each on 32 vCPUs (AMD EPYC, Intel Xeon).", "single points in VASP (r²SCAN, PBEsol, RPBE), 2 runs (192 atoms): 431 to 435 s each on 32 vCPUs (AMD EPYC, Intel Xeon).", "single point in VASP (r²SCAN), 2 runs (192 atoms): 1,655 to 1,922 s each on 32 vCPUs (AMD EPYC).", "single points in VASP (r²SCAN, HSE06), 2 runs (192 atoms): 4,206 to 4,547 s each on 32 vCPUs (AMD EPYC, Intel Xeon).", "r²SCAN single point in VASP, with Bader's charges by critic2 (192 atoms): 369 s on 32 vCPUs (AMD EPYC)."]}